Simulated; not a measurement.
{"formula": "Y5Zn4In", "space_group": "P4/mmm", "property": "relaxed structure and formation energy", "method": {"name": "r²SCAN", "program": "dft", "known_error": "On alloys and other crystals with few anions or none in our tests, it missed measured formation enthalpies by 0.05 eV per atom and volumes by 1.5% on average. Its competing phases and elements may have used any of our builds. Put on one zero, their energies agreed within 0.13 meV per atom in nine of ten, but about one magnetic run in fifty ended in another state."}, "notes": ["A learned potential took the relaxation's first steps, and DFT finished it. No distortion of lower symmetry was looked for, except any that an order of spins or orbitals brings, so the crystal may be unstable against one.", "The hull is built from a list of measured and predicted phases of these elements, in the same method. Most of those were relaxed by a learned potential and then loosely by DFT, which in a few left the potential's cell as it was.", "In our tests the cohesive energies of 22 transition metals missed by 0.4 eV per atom on average, and a compound carries its elements' errors in proportion.", "The states at the Fermi level are averaged over about 0.1 eV.", "A label such as Y1 counts that element's sites, in the structure's order.", "The formation energy is relative to hcp Y (ferromagnetic in r²SCAN, unlike the real metal; the moments lower that metal by about 40 meV per Y atom), hcp Zn and tetragonal In.", "Our list of phases has no other structure of this formula, so none was compared."], "structure": {"cell": {"a": 3.582, "c": 18.237}, "sites": [["Y", "1a", 0, 0, 0], ["Y", "2g", 0, 0, 0.1942], ["Y", "2g", 0, 0, 0.3875], ["Zn", "2h", 0.5, 0.5, 0.0982], ["Zn", "2h", 0.5, 0.5, 0.2896], ["In", "1d", 0.5, 0.5, 0.5]], "relaxed_in": "r²SCAN", "before_relaxation": {"source": "a calculated one from the Alexandria database", "space_group": "P4/mmm", "cell": {"a": 3.595, "c": 18.331}, "sites": [["Y", "1a", 0, 0, 0], ["Y", "2g", 0, 0, 0.1942], ["Y", "2g", 0, 0, 0.3871], ["Zn", "2h", 0.5, 0.5, 0.0981], ["Zn", "2h", 0.5, 0.5, 0.2896], ["In", "1d", 0.5, 0.5, 0.5]]}}, "values": {"formation_energy_eV_per_atom": -0.438, "energy_above_hull_meV_per_atom": 9, "cohesive_energy_eV_per_atom": 3.33, "band_gap_eV": 0.0, "states_at_fermi_level_per_eV_per_atom": 0.84, "unenhanced_sommerfeld_coefficient_mJ_per_K2_per_mol_of_atoms": 1.99, "density_g_per_cm3": 5.83, "volume_Å3_per_atom": 23.39, "magnetic_order": "none", "dimensions_of_bonding": 3, "is_polar": false, "nearest_neighbours_Å": {"Y–Zn": 3.07, "Y–In": 3.26}, "neighbours": {"Y1": "8 Zn at 3.10 Å and 6 Y (2 at 3.54 and 4 at 3.58 Å)", "Y2": "8 Zn (4 at 3.07 and 4 at 3.08 Å) and 6 Y (1 at 3.53, 1 at 3.54 and 4 at 3.58 Å)", "Y3": "4 Zn at 3.10 Å, 4 In at 3.26 Å and 5 Y (1 at 3.53 and 4 at 3.58 Å)", "Zn1": "8 Y (4 at 3.08 and 4 at 3.10 Å)", "Zn2": "8 Y (4 at 3.07 and 4 at 3.10 Å)", "In": "8 Y at 3.26 Å and 4 In at 3.58 Å"}, "shortest_distances_of_other_pairs_Å": {"Zn–Zn": 3.49, "Zn–In": 3.84}, "lowest_mixture_of_other_formulas": [{"formula": "YZn", "space_group": "Pm-3m", "share_of_atoms": 0.6, "formation_energy_eV_per_atom": -0.385, "structure_is_from": "the Materials Project"}, {"formula": "Y3In2", "space_group": "I4/mcm", "share_of_atoms": 0.25, "formation_energy_eV_per_atom": -0.592, "structure_is_by_analogy": true}, {"formula": "YZn2", "space_group": "Imma", "share_of_atoms": 0.15, "formation_energy_eV_per_atom": -0.453, "structure_is_by_analogy": true}], "energy_above_that_mixture_meV_per_atom": 9}, "notes_on_the_results": {"notes": ["The relaxed crystal is itself among the listed phases, one from Alexandria.", "No lower state came from starting with parallel or opposed spins."]}, "run_times": {"relaxation_and_ground_state": ["The learned potential PET-MAD, first guess at the structure, which DFT may not use (10 atoms): 17 s on 4 vCPUs (AMD EPYC).", "r²SCAN single point, 11 runs (10 atoms): from 10 s (144 k-points, light settings) to 47 s (144 k-points, spin-polarised, light settings) on 4 vCPUs, summing to 4.0 min.", "r²SCAN single point, 2 runs (20 atoms, spin-polarised, light settings): 8 s (72 k-points) and 9 s (81 k-points) on 16 vCPUs (AMD EPYC).", "r²SCAN relaxation (10 atoms, 162 k-points, 4 steps): 8 s on 16 vCPUs (AMD EPYC).", "r²SCAN single point with band energies (10 atoms, 256 k-points, bands at 124 k-points): 9 s on 16 vCPUs (AMD EPYC).", "Together these used 26 vCPU-minutes."]}}